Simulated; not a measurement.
{"formula": "Cs2NiVS4", "space_group": "C2/c", "property": "refractive index and optical absorption", "method": {"name": "r²SCAN+rVV10 by independent particles, moved to HSE06's gap, without excitons, local fields, phonons or spin–orbit coupling", "program": "dft", "known_error": "We have no test on magnets, and in our tests on 54 other crystals with direct gaps over 1.2 eV, it missed the refractive index measured below the gap by 3% on average."}, "notes": ["HSE06 can open a false gap in a magnetic chalcogenide, pnictide or intermetallic compound of V, Cr, Fe, Co or Ni that is really a metal, or make a real gap far too wide: in one of our tests three times the measured one.", "The onsets share the error of HSE06's gap. In our tests on 44 magnetic insulators of 3d metals, HSE06 missed the measured gap, mostly an edge of absorption, by 0.7 eV on average, and was usually too wide.", "The remaining notes are on the crystal's structure and ground state.", "r²SCAN's large moments can open a gap in a chalcogenide or pnictide of Fe, Co or Ni that is really a metal, as FeSe is, though a real gap may also be over twice as wide.", "r²SCAN+rVV10 can choose the wrong magnetic order, or give one to a crystal that really has none."], "caution": "Some of these results are doubtful; see the notes after them.", "values": {"refractive_index_at_long_wavelengths": 2.22, "electronic_permittivity": 4.94, "refractive_index_at_589_nm": 2.51, "refractive_index_at_589_nm_by_polarisation": {"at 23° from a": 2.31, "at 50° from c": 2.42, "at 4° from b": 2.79}, "birefringence_at_long_wavelengths": 0.397, "birefringence_at_589_nm": 0.478, "abbe_number": null, "onset_of_direct_absorption_at_1_per_μm_eV": 2.12, "onset_above_band_gap_eV": 0.01, "onset_of_direct_absorption_at_10_per_μm_eV": 3.01, "direct_absorption_at_589_nm_per_μm": 0, "efficiency_of_an_ideal_solar_cell_0.5_μm_thick_by_direct_absorption_percent": 14.2}, "structure": {"cell": {"a": 13.649, "b": 5.372, "c": 13.752, "beta": 117.78}, "sites": [["Cs", "8f", 0.164, 0.2413, 0.0816], ["Ni", "4e", 0, 0.0043, 0.25], ["V", "4e", 0, 0.4955, 0.25], ["S", "8f", 0.0767, 0.2597, 0.6788], ["S", "8f", 0.1227, 0.2597, 0.3748]], "relaxed_in": "r²SCAN+rVV10", "starting_structure": "a calculated one from the Alexandria database"}, "ground_state": {"method": "r²SCAN+rVV10", "program": "dft", "energy_above_hull_meV_per_atom": 0, "magnetic_order": "antiferromagnetic"}, "notes_on_the_results": {"notes": ["Every transition is moved up by 1.53 eV, which makes the least direct gap 2.11 eV, as in HSE06. That is also its band gap.", "The transition across r²SCAN+rVV10's least direct gap is forbidden or nearly so: its Kane energy 2|p|²/m is under 0.01 eV. The first transition at that point whose mean Kane energy is 1 eV or more lies 3.01 eV higher.", "The polarisations' onsets lie close together: their spread, from where one reaches 1 per μm to where all do, is 0.03 eV.", "Up to 9 eV, the mean ε₂, smoothed by 0.1 eV, has 7 peaks, of which the lowest in energy and the most prominent are 0.56 at 2.2 eV, 4.9 at 3.8 eV, 4.9 at 4.4 eV and 5.7 at 6.7 eV.", "The mean index rises by 0.2349 from 656 to 486 nm, for an Abbe number of 6.5, which doesn't count, since the crystal absorbs at or near those wavelengths.", "Sunlight (AM1.5G) offers 12.3 mA/cm² above the band gap of 2.11 eV, of which a film 500 nm thick on a mirror, with no reflection at its front, absorbs 8.6. With only the radiative loss of a perfect absorber with that gap, a film's efficiency would be 14.2%. That is as uncertain as the absorption near the edge.", "The shift exceeds the gap that it corrects, so the strength of the absorption near the edge is uncertain. Where that absorption is strong, the index is uncertain too, even at long wavelengths. In a magnet one shift for all transitions is crude, and those within an ion's own shell, which colour many such crystals, are missing.", "The remaining notes are on the crystal's structure and ground state.", "The crystal's relaxation began in space group Fddd with 16 atoms in the primitive cell, and didn't keep that symmetry."]}, "run_times": {"this_property": ["HSE06 single point with band energies (32 atoms, 6 k-points, bands at 8 k-points, spin-polarised): 75 s on 32 vCPUs (AMD EPYC).", "r²SCAN+rVV10 single point with independent-particle optics (32 atoms, 56 k-points, 344 bands, k·p interpolation between the k-points, spin-polarised): 5.1 min on 16 vCPUs (AMD EPYC).", "r²SCAN+rVV10 single point with independent-particle optics (32 atoms, 56 k-points, 1 k-point for the optics, 89 empty bands, spin-polarised): 5.1 min on 16 vCPUs (Intel Xeon).", "Together these used 3.4 vCPU-hours."]}}